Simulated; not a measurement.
{"formula": "Ra2CuO2Br", "space_group": "R-3m", "property": "spin–orbit splittings at the band edges", "method": {"name": "r²SCAN with spin–orbit coupling", "program": "dft", "known_error": "In our tests on 11 semiconductors with no atom heavier than tellurium, r²SCAN's split-off energies were typically 5% under the measured ones (in Carrier and Wei, arXiv:cond-mat/0403409), while its gaps are usually too narrow, and its spin splittings have had only one test against measurement (Sakano et al., arXiv:1205.3005)."}, "notes": ["The bands, and so the gap, were made self-consistent with spin–orbit coupling, with no atom moved.", "The crystal has an inversion, which with time reversal keeps every level twofold, so no band's spins are split.", "Coordinates of k are in the reciprocal axes of the conventional cell.", "The remaining notes are on the crystal's structure and ground state.", "Nearly all the compounds of Ra from which the hull is built are copies of like elements' compounds, so a missing competing phase is likelier than usual.", "r²SCAN+rVV10 puts Cu's and Ag's filled d levels too high, so such a compound's gap is typically 0.8 to 1.5 eV too narrow, and can close."], "structure": {"cell": {"a": 4.425, "c": 29.529}, "sites": [["Ra", "6c", 0, 0, 0.2491], ["Cu", "3a", 0, 0, 0], ["O", "6c", 0, 0, 0.0604], ["Br", "3b", 0, 0, 0.5]], "relaxed_in": "r²SCAN+rVV10", "starting_structure": "a guess, made by putting other elements into another crystal's structure, with its cell estimated from like compounds, by learned potentials and a fit to DFT's volumes"}, "values": {"r²SCAN_gap_without_the_coupling_eV": 2.29, "r²SCAN_gap_with_the_coupling_eV": 2.29, "valence_top_at": "zone-boundary point k = (0.5, 0, 0.5)", "conduction_bottom_at": "Γ", "valence_spin_splitting_meV": 0, "valence_spin_splitting_coefficient_α_eV_Å": 0, "conduction_spin_splitting_meV": 0, "conduction_spin_splitting_coefficient_α_eV_Å": 0}, "ground_state": {"method": "r²SCAN+rVV10", "program": "dft", "energy_above_hull_meV_per_atom": 0, "magnetic_order": "none"}, "notes_on_the_results": {"notes": ["Without the coupling, neither edge is a threefold level that lies clear of the other bands, so no split-off energy is given."]}, "run_times": {"this_property": ["r²SCAN single point, 2 runs (6 atoms): 3 s (50 k-points) and 15 s (338 k-points) on 4 vCPUs.", "r²SCAN single point with band energies, 2 runs (6 atoms, 50 k-points): 8 s (bands at 28 k-points) and 12 s (bands at 49 k-points) on 4 vCPUs (Intel Xeon).", "r²SCAN+SOC single point with band energies (6 atoms, 50 k-points, with a search for the band edges over many further k-points): 31 s on 16 vCPUs (AMD EPYC).", "Together these used 11 vCPU-minutes."]}}